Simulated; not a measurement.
{"series": "Adatoms on Co(0001) with Pt in a quarter of its top layer", "what_changes": "the adatom", "about": "These values are gathered from the members' own records, and the series may have further members that aren't given here. A pair of members is compared in the methods that have both. The methods disagree on it if two put it in opposite orders, each by more than any stated margin, and it's otherwise too close to tell if one is within that margin. Signs are counted likewise. A percentage is null where the mean size is within the margin. Agreement between methods doesn't show that they're right.", "quantities": [{"quantity": "barrier for hopping, in the easiest direction, in eV", "methods_and_checks": ["Plane-wave PAW in the DFT code. Sites and paths were searched on a learned potential that was corrected to each member's first method, and were converged in every semilocal one, while any hybrid's values are single points. A barrier for hopping is the highest saddle on the lowest route that was found from the adatom's lowest site to a copy of it, less that site's energy. On flat faces, mostly of metals, r²SCAN+rVV10's barriers have a median error of 26% against 87 measurements, which misses our mark of 20%. No strained, capped, alloyed or partly covered metal was among them."], "members": [{"member": "Co", "RPBE": 0.475, "r²SCAN+rVV10": 0.38}, {"member": "Cu", "RPBE": 0.136, "r²SCAN+rVV10": 0.203}, {"member": "Mo", "note": "Its own record lists a doubt.", "RPBE": 0.678, "r²SCAN+rVV10": 0.321}, {"member": "Ru", "RPBE": 0.611, "r²SCAN+rVV10": 0.552}], "agreement": {"margin": 0.02, "r²SCAN+rVV10 against RPBE": {"on_each_member's_sign": {"agree": 4, "disagree": 0}, "on_each_pair's_order": {"agree": 4, "disagree": 2}, "mean_difference": -0.111, "mean_absolute_difference_as_percent_of_the_mean_size": 30.4, "mean_absolute_difference_in_changes_between_members_as_percent_of_their_mean_size": 74.2}}}, {"quantity": "adsorption energy, in eV", "methods_and_checks": ["Plane-wave PAW in the DFT code. Sites and paths were searched on a learned potential that was corrected to each member's first method, and were converged in every semilocal one, while any hybrid's values are single points. An adsorption energy is from the clean slab and the free atom, and is negative where the atom binds. Against 26 measured adsorption energies of metal atoms, nearly all on metals, r²SCAN+rVV10's median error is 26% (0.53 eV; always guessing the measured median gives 15%), and it binds too strongly in 21. That misses our mark of 10%."], "members": [{"member": "Co", "RPBE": -3.317, "r²SCAN+rVV10": -3.843}, {"member": "Cu", "RPBE": -2.468, "r²SCAN+rVV10": -3.309}, {"member": "Mo", "note": "Its own record lists a doubt.", "RPBE": -3.475, "r²SCAN+rVV10": -3.412}, {"member": "Ru", "RPBE": -4.143, "r²SCAN+rVV10": -4.846}], "agreement": {"margin": 0.02, "r²SCAN+rVV10 against RPBE": {"on_each_member's_sign": {"agree": 4, "disagree": 0}, "on_each_pair's_order": {"agree": 5, "disagree": 1}, "mean_difference": -0.502, "mean_absolute_difference_as_percent_of_the_mean_size": 15.9, "mean_absolute_difference_in_changes_between_members_as_percent_of_their_mean_size": 55.7}}}]}